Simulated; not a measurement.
{"formula": "Be4Si2O7(OH)2", "space_group": "Cmc2_1", "property": "relaxed structure and ground state", "method": {"name": "optB88-vdW", "program": "VASP 6.6.1", "in_general": "The crystal is relaxed with density functional theory in VASP, a plane-wave PAW code, using optB88-vdW, a nonlocal van der Waals functional, with spin. DFT starts from a learned potential's guess (PET-MAD or PET-OMat) where that lies near the starting structure, and from the starting structure too where the guess goes far. A few collinear magnetic orders are tried wherever a moment survives, and the relaxation keeps the starting symmetry unless such an order lowers it. All this is at 0 K, for perfectly ordered crystals, without zero-point energy, spin–orbit coupling or a Hubbard U. VASP gives the energies, forces and stresses, and our own optimiser moves the atoms and the cell, with the stress corrected for the finite cutoff."}, "structure": {"cell": {"a": 8.732, "b": 15.218, "c": 4.587}, "sites": [["Be", "8b", 0.1712, 0.0537, 0], ["Be", "8b", 0.1728, 0.279, 0.4951], ["H", "4a", 0, 0.1361, 0.7874], ["H", "4a", 0, 0.1974, 0.2755], ["Si", "8b", 0.1742, 0.3866, 0.9966], ["O", "4a", 0, 0.0924, 0.9436], ["O", "4a", 0, 0.2407, 0.4333], ["O", "4a", 0, 0.4192, 0.9299], ["O", "8b", 0.204, 0.29, 0.8458], ["O", "8b", 0.2055, 0.043, 0.3507], ["O", "8b", 0.2071, 0.376, 0.3468]], "relaxed_in": "optB88-vdW", "starting_structure": "a measured one from the Crystallography Open Database", "before_relaxation": {"space_group": "Cmc2_1", "cell": {"a": 8.713, "b": 15.268, "c": 4.568}, "sites": [["Be", "8b", 0.1726, 0.0525, 0], ["Be", "8b", 0.1736, 0.2798, 0.4947], ["H", "4a", 0, 0.1325, 0.7968], ["H", "4a", 0, 0.2006, 0.2641], ["Si", "8b", 0.1749, 0.3859, 0.9978], ["O", "4a", 0, 0.0876, 0.9416], ["O", "4a", 0, 0.2447, 0.4315], ["O", "4a", 0, 0.4153, 0.9354], ["O", "8b", 0.2062, 0.2909, 0.845], ["O", "8b", 0.2095, 0.043, 0.3503], ["O", "8b", 0.2101, 0.3757, 0.3438]]}}, "values": {"volume_Å3_per_atom": 8.96, "density_g_per_cm3": 2.6, "formation_energy_eV_per_atom": -2.677, "band_gap_eV": 5.93, "least_direct_gap_eV": 6.12, "magnetic_order": "none"}, "measured": ["Measured at an unlisted temperature: a = 8.713 Å, b = 15.268 Å and c = 4.568 Å (Downs and Ross, American Mineralogist 72, 979, 1987; COD 9001104). The relaxed volume is 0.3% larger. In the measured cell, the relaxed fractional coordinates put every atom within 0.08 Å of its measured place."], "notes_on_the_results": {"notes": ["Relaxed Be₄Si₂O₇(OH)₂: space group Cmc2_1, 34 atoms in the primitive cell, 8.96 Å³ per atom, 2.60 g/cm³", "Neighbours: Be1 and Be2 have 4 O at 1.63 to 1.66 Å [BeO₄ tetrahedron, angles 106 to 115°]. H1 has 1 O at 0.98 Å, and faces 1 O at 2.27 Å (O–H···O 178°). H2 has 1 O at 0.98 Å, and faces 1 O at 2.21 Å (O–H···O 176°). Si has 4 O (1 at 1.63 and 3 at 1.64 Å) [SiO₄ tetrahedron]. O1 and O2 have 1 H at 0.98 Å and 2 Be at 1.63 to 1.64 Å (Be–O–Be 133 to 134°). O3 has 2 Si at 1.63 Å (138° apart). O4, O5 and O6 have 2 Be at 1.64 to 1.66 Å and 1 Si at 1.64 Å. The shortest Be–Si distance is 2.80 Å, Be–Be 2.80 Å and Si–Si 3.04 Å.", "Formation energy: −2.677 eV per atom, from hcp Be (space group P6_3/mmc), H₂ molecules, Si (space group Fd-3m) and O₂ molecules.", "Magnetism: no moments survive from a start with parallel spins.", "Band gap (optB88-vdW): 5.93 eV, indirect, from a point near k = (0.5, 0.03, 0.41) to Γ. The least direct gap is 6.12 eV, at Γ. Here k is in the reciprocal axes of the conventional cell."]}, "run_times": {"this_calculation": ["The learned potential PET-MAD, first guess at the structure, which DFT may not use (34 atoms): 13 s on 4 vCPUs (AMD EPYC).", "VASP, optB88-vdW single point, 2 runs (34 atoms): 62 s (16 k-points, spin-polarised, light settings) and 99 s (64 k-points) on 32 vCPUs (Intel Xeon).", "The learned potential PET-OMat, finite-difference Hessian to precondition DFT's relaxation (34 atoms): 16 s on 4 vCPUs (AMD EPYC).", "VASP, optB88-vdW relaxation (34 atoms, 16 k-points, 4 steps): 5.2 min on 32 vCPUs (Intel Xeon).", "VASP, optB88-vdW single point with band energies (34 atoms, 32 k-points, bands at 92 k-points): 5.0 min on 32 vCPUs (Intel Xeon).", "Together these used 6.9 vCPU-hours."]}}